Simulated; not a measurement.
{"formula": "Na3AmI6", "space_group": "C2", "property": "magnetic ground state among collinear orders", "method": {"name": "r²SCAN+rVV10", "program": "dft", "known_error": "On compounds of Ce, Yb and the actinides in our tests, it told rightly whether a magnet has a net moment or is an antiferromagnet in 29 of 41, and gave moments to 30 of 43 that have no magnetic order."}, "notes": ["The moments are spins alone, and a site's is that within a sphere whose radius is about 0.4 of its atom's shortest bond.", "A label such as I1 counts that element's sites, in the structure's order.", "The values with spin–orbit coupling rest on a further run, with no atom moved and the spins started along c. All the others leave it out.", "Nearly all the compounds of Am from which the hull is built are copies of like elements' compounds, so a missing competing phase is likelier than usual.", "A partly filled 5f shell has several states in r²SCAN, and a calculation can end in one that is up to 0.1 eV per atom above the lowest, with another gap and another ranking of the magnetic orders. In our tests against measurement, r²SCAN bound trivalent americium too weakly, by about 0.8 eV for each Am atom, and tetravalent by 0.4. So it can make americium divalent where it really isn't.", "The moments on americium are the spins alone, without the orbital moment. In trivalent americium, the usual kind, the orbital moment cancels the spin, so americium may really have no moment.", "r²SCAN puts the filled 5f levels of americium too high and the empty ones too low, so the real gap may be much wider than r²SCAN's, as it was by 1.5 to 2 eV in our tests of three dioxides."], "caution": "Some of these results are doubtful; see the notes after them.", "values": {"magnetic_order": "antiferromagnetic", "kind_of_order_is_decided_in_this_method": false, "net_moment_μB_per_formula_unit": 0.0, "site_moments_μB": {"Am": [6.04, -6.04], "I1": [0.03, -0.03], "I2": [0.04, -0.04], "I3": [0.03, -0.03]}, "with_spin_orbit": {"sizes_of_spin_moments_μB": {"Am": 5.85}}, "without_it_on_the_same_k_points": {"sizes_of_spin_moments_μB": {"Am": 6.04}}, "list_of_orders": [{"order": "the ground state's order (spins opposed in all of the Am–Am pairs at 7.60 Å and half at 7.84 Å)", "energy_meV_per_magnetic_atom": -0.5}, {"order": "spins opposed in all of the Am–Am pairs at 7.60 Å and all at 7.84 Å", "energy_meV_per_magnetic_atom": 0.0}, {"order": "spins opposed in all of the Am–Am pairs at 7.60 Å and none at 7.84 Å", "energy_meV_per_magnetic_atom": 0.0}, {"order": "parallel spins", "energy_meV_per_magnetic_atom": 0}]}, "structure": {"cell": {"a": 7.866, "b": 13.573, "c": 7.602, "beta": 110.25}, "sites": [["Na", "2a", 0, 0, 0], ["Na", "2a", 0, 0.3361, 0], ["Na", "2b", 0, 0.8365, 0.5], ["Am", "2a", 0, 0.6668, 0], ["I", "4c", 0.2463, 0.8302, 0.2487], ["I", "4c", 0.2444, 0.6683, 0.7561], ["I", "4c", 0.2476, 0.5047, 0.249]], "relaxed_in": "r²SCAN+rVV10", "starting_structure": "a guess, made by putting other elements into another crystal's structure, with its cell estimated from like compounds, by learned potentials and a fit to DFT's volumes"}, "ground_state": {"method": "r²SCAN+rVV10", "program": "dft", "energy_above_hull_meV_per_atom": 19}, "notes_on_the_results": {"notes": ["By their coarse meshes of k-points, the list's energies can be several meV off.", "The magnetic order is undecided, since the lowest states are too close to rank with confidence. One of them has a net moment of 6.0 μB per formula unit, and the values are for another. Spins are opposed in all of the Am–Am pairs at 7.60 Å and in half at 7.84 Å. The spins form alternating (1 1 −1) layers, 5.7 Å apart. With its spins parallel, the net moment is 6.00 μB per formula unit, which counts the spin outside the spheres too. The spins lie 7.6 Å or more apart and hardly couple, so they would be paramagnetic at all but the lowest temperatures.", "This is the lowest state found from six collinear starts. The list's distances and energies, per Am, are from rougher runs with fewer k-points, on the structure relaxed from parallel spins. With the full k-points, and relaxed only where that promised a gain, this state lies 0.5 meV per Am below parallel spins. Relaxing this order promised next to no gain, so its structure is the one to which the parallel start relaxed. The gap depends on the order: in r²SCAN+rVV10 and on the same k-points, another state, with a net moment of 6.0 μB per formula unit, has a gap that is 0.14 eV narrower. The list leaves out further states, from +0.4 up.", "The ground state's band edges weren't searched for again with spin–orbit coupling, so its gap with that may be too wide."]}}